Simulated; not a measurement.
{"property": "core-level binding energies and their shifts (XPS)", "surface": "amorphous SiO₂ with 4.1 OH per nm²", "species": "Hacac (acetylacetone (enol)), adsorbed whole. No atom of it is within bonding distance of the surface. It accepts 1 hydrogen bond.", "structure_from": "r²SCAN+rVV10 in our DFT code relaxed it, after a search with a learned potential. It's the lowest structure found in which the adsorbate stays whole, and its reactions, which may lead lower, weren't searched for. In that functional it lies at -1.15 eV from the clean slab and the free adsorbate.", "series": ["Core levels after adsorption of the β-diketones on amorphous SiO₂ with 4.1 OH per nm², changing the end groups", "Core levels after adsorption of Hacac on hydroxylated amorphous oxides, changing the oxide", "Core levels after adsorption of Hacac on hydroxylated SiO₂, changing its form and face", "Core levels after adsorption of Hacac on the metals, nitrides and oxides that meet in selective deposition, changing the surface", "Core levels after adsorption of Hacac on amorphous SiO₂, changing how the surface is ended"], "slab": "The slab was cut from a glass that the learned potential PET-MAD-S 1.6 quenched from the melt, and that r²SCAN+rVV10 relaxed to zero stress. Its lower part is held, and the cut bonds there are capped with H or OH. That potential chose which silanols to condense, and annealed the top, and r²SCAN+rVV10 then chose among several forms. Here its cell has 62 O, 29 Si, 20 H and 5 C in all, on 1.45 nm², which makes 0.69 of the added species per nm². This is one patch of 1.5 nm² of one glass, whose sites differ from each other and from other patches'. It has strained small rings, and hollows about 5 Å deep. The clean face is metastable, as a rearranged form of a slab of 101 atoms lies about 1.6 eV lower in r²SCAN+rVV10.", "definition": "A binding energy is the energy that takes one electron out of that atom's core shell, with the other electrons relaxed and the nuclei held, as in the main line of an X-ray photoelectron spectrum (XPS). It counts from the clean face's vacuum level, with the substrate's own lines held where they are on the clean face, as spectra are aligned in practice. A measured spectrum counts from the sample's Fermi level, and so lies several eV lower, so it's the distances between the lines here, the substrate's included, that compare with one. A shift is this line less the other, so that a positive one is a higher binding energy. Its initial-state part is the change in the depth of the shell's Kohn–Sham level without a hole, and its final-state part is the rest, which is negative where the hole is better screened. Satellites, multiplets and vibrations are left out.", "method": "Plane-wave PAW DFT in VASP 6.6.1, in r²SCAN, HSE06 and PBEsol, all on that one structure, with a cutoff of 450 eV, real-space projectors, Gaussian smearing of 0.05 eV, the Γ point, and the Coulomb kernel cut off across the vacuum. The PAW files are O, Si_GW, H and C. Each energy is the difference of two self-consistent total energies, with and without the hole (ΔSCF). The hole is spherical and has no spin, and the rest of the core is frozen. The runs have no spin. The electron leaves the slab. Our own classical correction turns the thin slab, with a hole in every cell, into a thick solid with one hole. It treats the hole as a charge in a layered dielectric (after Komsa and Pasquarello, Phys. Rev. Lett. 110, 095505, 2013), whose permittivity is the slab's own answer to a field in r²SCAN. With a hole the bands' fillings are held, with few or no empty bands, so VASP's warnings of too few bands and of their order are expected. The energy is minimised until a step gains under 3 meV, or for at most 16 steps (twice, if those still gain over 30), in PBEsol from the ground state's orbitals, and then in each other functional from the last one's. That aims at the state which grows out of the ground state, though where the hole pulls an empty level down, electrons can drift into it. Charges are Bader's, from critic2, and count the hole's own. They're only a rough guide to a shift, since a hole makes its atom's basin swell, and the border between two atoms of one element moves easily. So a species' gain of Bader electrons overstates what the hole draws from the slab, most of all where its atom is bonded to the surface. A bond here is a distance within about 0.4 Å of the sum of two covalent radii.", "scale": "The calculation gives only differences, so each functional is made to match one measured line of each element, which no shift depends on: O 1s at 539.9 eV in H2O gas (as given by Ozaki et al., 2016); C 1s at 290.84 eV in CH4 gas (as given by Wang and Chong, 2025); Si 2p3/2 at 107.1 eV in SiH4 gas (our estimate from the 107.3 eV that Ozaki et al., 2016 give for Si 2p, which we take for the doublet's centre).", "known_errors": "Our lab check was on OH, water and small molecules on oxides, half of them on TiO₂. r²SCAN missed 14 measured shifts between two lines of one element in one sample by 0.30 eV on average, or 11% of their mean size (HSE06 by 0.31 eV and PBEsol by 0.29 eV), and by 1.1 at most, and had the right sign in 14 of the 14 of 0.2 eV or more. It missed 4 distances between lines of unlike elements by 0.34 eV on average, or 0.16% (HSE06 by 0.26 eV and PBEsol by 0.53 eV), and by 0.5 at most. That met our own marks. It had no case like this one, with such a species on this sort of substrate, so these values' errors may be larger. On the molecules by which we chose the PAW files, r²SCAN's shifts differed on average from those of all-electron PySCF, whose whole core relaxes, by 0.03 eV for O (2%; 8 molecules; 0.05 eV in the final-state part alone), 0.05 eV for C (1%; 10 molecules; 0.03 eV in the final-state part alone) and 0.18 eV for Si (7%; 6 molecules; 0.11 eV in the final-state part alone). In tests on a few insulators and semiconductors, a line moved by 0.03 eV on average and 0.16 at most with the holes twice as far apart, at the same coverage (21 holes, in PBEsol); by 0.03 eV on average and 0.10 at most with a thicker slab (9 holes, in PBEsol); by 0.01 eV on average and 0.08 at most with a finer k-mesh (15 holes, in PBEsol); by 0.03 eV on average and 0.13 at most with a cutoff of 600 eV and exact projectors (9 holes, in r²SCAN). Between our thin slabs of one compound, the distance of the substrate's own lines from each other varies by up to about 0.4 eV (0.7 in SrTiO₃). No shift of a surface species from a free molecule was checked against measurements, and such a one also has the error of the face's vacuum level. The lines are for this coverage, and include the field of the species in the other cells. In three PBEsol tests outside metals, a quarter of the coverage moved a line by 0.14 to 0.37 eV, or 14 to 27% of the species' change to the vacuum level. A line also depends on its structure: bonds 0.02 Å shorter moved one molecule's Hf 4f by 0.22 eV.", "substrate": {"about": "Its own lines are of a hole on one atom near the clean slab's middle, which is only 5 Å under its outermost atoms, moved by their initial-state shifts to the mean of that element's atoms there.", "binding_energy_eV": {"Si 2p3/2": {"r²SCAN": 108.86, "HSE06": 108.91, "PBEsol": 108.59}, "O 1s": {"r²SCAN": 538.2, "HSE06": 538.17, "PBEsol": 538.16}}, "standard_deviation_of_those_atoms'_levels_in_r²SCAN_eV": {"Si": 0.18, "O": 0.16}, "electronic_permittivity_in_the_slab's_middle_in_r²SCAN": 2.3, "change_of_the_vacuum_level_from_the_clean_face's_in_r²SCAN_eV": -0.13}, "lines": [{"line": "O 1s", "atom": "O1", "which_is": "O in Hacac (which has no bond to the surface), bonded to H and C", "atoms_like_it_with_itself": 1, "bond_lengths_ang": {"H": [1.04], "C": [1.32]}, "hydrogen_bonds": ["donated to O, 1.45 Å from the H"], "height_over_the_clean_face's_outermost_heavy_atom_ang": -0.7, "binding_energy_eV": {"r²SCAN": 538.79, "HSE06": 538.76, "PBEsol": 538.76}, "shifts": [{"from": "the substrate's own line", "eV": {"r²SCAN": 0.59, "HSE06": 0.59, "PBEsol": 0.6}, "initial-state_part_in_r²SCAN_eV": 0.72, "final-state_part_in_r²SCAN_eV": -0.13}, {"from": "free Hacac's O bonded to H and C", "eV": {"r²SCAN": 0.11, "HSE06": 0.09, "PBEsol": 0.04}, "initial-state_part_in_r²SCAN_eV": 0.92, "final-state_part_in_r²SCAN_eV": -0.81}], "in_r²SCAN": {"bader_charge_without_and_with_the_hole_e": [-1.25, -0.74], "species'_gain_of_bader_electrons_with_the_hole": 0.07, "correction_for_the_hole's_images_already_included_eV": 2.28}}, {"line": "C 1s", "atom": "C2", "which_is": "C in Hacac (which has no bond to the surface), bonded to O and 2 C", "atoms_like_it_with_itself": 2, "bond_lengths_ang": {"O": [1.27], "C": [1.42, 1.49]}, "height_over_the_clean_face's_outermost_heavy_atom_ang": -0.1, "binding_energy_eV": {"r²SCAN": 292.95, "HSE06": 293.15, "PBEsol": 292.85}, "shifts": [{"from": "free Hacac's C bonded to O and 2 C (the mean of 2 such atoms, at 292.87 eV in r²SCAN)", "eV": {"r²SCAN": 0.08, "HSE06": 0.11, "PBEsol": 0.0}, "initial-state_part_in_r²SCAN_eV": 0.82, "final-state_part_in_r²SCAN_eV": -0.74}], "in_r²SCAN": {"bader_charge_without_and_with_the_hole_e": [0.71, -0.34], "species'_gain_of_bader_electrons_with_the_hole": 0.07, "correction_for_the_hole's_images_already_included_eV": 2.31}}, {"line": "O 1s", "atom": "O3", "which_is": "O in Hacac (which has no bond to the surface), bonded to C", "atoms_like_it_with_itself": 1, "bond_lengths_ang": {"C": [1.27]}, "hydrogen_bonds": ["accepted from O, 1.68 Å from the H", "accepted from O, 1.45 Å from the H"], "height_over_the_clean_face's_outermost_heavy_atom_ang": -0.3, "binding_energy_eV": {"r²SCAN": 537.63, "HSE06": 537.58, "PBEsol": 537.69}, "shifts": [{"from": "the substrate's own line", "eV": {"r²SCAN": -0.57, "HSE06": -0.59, "PBEsol": -0.47}, "initial-state_part_in_r²SCAN_eV": -0.08, "final-state_part_in_r²SCAN_eV": -0.49}, {"from": "free Hacac's O bonded to C", "eV": {"r²SCAN": 0.42, "HSE06": 0.4, "PBEsol": 0.36}, "initial-state_part_in_r²SCAN_eV": 1.19, "final-state_part_in_r²SCAN_eV": -0.77}], "in_r²SCAN": {"bader_charge_without_and_with_the_hole_e": [-1.21, -0.72], "species'_gain_of_bader_electrons_with_the_hole": 0.08, "correction_for_the_hole's_images_already_included_eV": 2.3}}, {"line": "C 1s", "atom": "C4", "which_is": "C in Hacac (which has no bond to the surface), bonded to 3 H and C", "atoms_like_it_with_itself": 2, "bond_lengths_ang": {"H": [1.09, 1.09, 1.09], "C": [1.49]}, "height_over_the_clean_face's_outermost_heavy_atom_ang": 0.3, "binding_energy_eV": {"r²SCAN": 290.63, "HSE06": 290.67, "PBEsol": 290.56}, "shifts": [{"from": "free Hacac's C bonded to 3 H and C (the one at 290.88 eV in r²SCAN, 1.50 Å from its heavy neighbour)", "eV": {"HSE06": -0.27, "PBEsol": -0.32}, "initial-state_part_in_r²SCAN_eV": 0.47, "final-state_part_in_r²SCAN_eV": -0.72}], "in_r²SCAN": {"bader_charge_without_and_with_the_hole_e": [-0.01, -1.15], "species'_gain_of_bader_electrons_with_the_hole": 0.06, "range_of_the_like_atoms'_initial-state_shifts_from_this_one_eV": [0.0, 0.08], "correction_for_the_hole's_images_already_included_eV": 2.35}}, {"line": "C 1s", "atom": "C5", "which_is": "C in Hacac (which has no bond to the surface), bonded to H and 2 C", "atoms_like_it_with_itself": 1, "bond_lengths_ang": {"H": [1.08], "C": [1.38, 1.42]}, "height_over_the_clean_face's_outermost_heavy_atom_ang": -0.3, "binding_energy_eV": {"r²SCAN": 290.06, "HSE06": 290.07, "PBEsol": 290.09}, "shifts": [{"from": "free Hacac's C bonded to H and 2 C", "eV": {"r²SCAN": -0.08, "HSE06": -0.09, "PBEsol": -0.15}, "initial-state_part_in_r²SCAN_eV": 0.63, "final-state_part_in_r²SCAN_eV": -0.71}], "in_r²SCAN": {"bader_charge_without_and_with_the_hole_e": [0.16, -1.28], "species'_gain_of_bader_electrons_with_the_hole": 0.07, "correction_for_the_hole's_images_already_included_eV": 2.3}}], "agreement_of_the_functionals": {"shifts_whose_sign_they_agree_on": 4, "shifts_whose_sign_they_disagree_on": 0, "other_shifts_within_0.1_eV_of_zero_in_one_or_more": 3, "their_mean_span": "0.07 eV, or 23% of the shifts' mean size"}, "clean_face's_top_atoms'_binding_energies_in_r²SCAN_eV": ["O bonded to H and Si, 0.0 Å deep: 537.80", "O bonded to H and Si, 0.4 Å deep: 538.92", "O bonded to 2 Si, 2.8 Å deep: 538.15"], "structure": {"about": "In Å, with z along the outward normal. The atoms with lines are numbered, and the rest of the species and the slab's nearest atoms follow.", "cell_ang": [[12.048, 0.0, 0.0], [-0.184, 12.041, 0.0], [0.0, 0.0, 22.0]], "atoms": ["O1 0.00 0.00 0.00", "C2 0.43 -2.65 0.60", "O3 -0.77 -2.28 0.40", "C4 0.68 -4.05 1.04", "C5 1.50 -1.74 0.44", "C 1.25 -0.42 0.14", "C 2.30 0.61 -0.05", "H 1.70 -4.36 0.86", "H -0.02 -4.73 0.56", "H 0.49 -4.10 2.12", "H 2.52 -2.07 0.57", "H 2.07 1.50 0.53", "H 3.28 0.22 0.22", "H 2.31 0.91 -1.10", "H -0.56 -0.87 0.08", "H -2.07 -3.34 0.39", "H -2.10 0.32 0.95", "O -9.24 -6.18 -0.55", "O -2.80 -3.99 0.34", "H -6.46 -1.10 0.57", "O -6.80 -2.01 0.68", "O -2.89 0.58 0.47", "O 0.01 2.41 -1.79", "O -7.79 -4.08 -0.53", "O -0.24 -0.23 -2.86", "O -11.54 -7.32 -0.60", "O -11.05 -5.21 -2.21", "O -6.87 2.58 -0.11", "O 2.16 2.22 -3.90", "Si -0.77 1.31 -2.71", "O -5.62 0.29 0.13", "Si -10.45 -6.56 -1.53", "Si -6.64 -2.94 -0.61", "O -2.27 1.30 -2.07", "Si -2.79 1.81 -0.60", "Si -7.86 -5.57 -1.10", "O -1.78 2.97 -0.03", "Si -5.74 1.65 -0.76"]}, "run_times": ["the ground state of a slab in VASP, in PBEsol and then r²SCAN and then HSE06, with its answer to a field (116 atoms): 742 s on 16 vCPUs (Intel Xeon).", "a core hole of a slab in VASP, in PBEsol and then r²SCAN and then HSE06, 5 runs (116 atoms): 466 to 792 s each on 16 vCPUs (AMD EPYC, Intel Xeon)."]}